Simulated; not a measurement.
{"series": "A radical breaks one of a surface atom's bonds (the etchant: Cl; the surface: Si(100)-(2×1), with one H on each dimer atom; the site: 1; the atom's end groups at first: Cl; the atom that the radical attacks: the reacting one; the kind of bond: one to the solid; the earlier steps' gas: HCl)", "what_changes": "the number of earlier steps on that atom, and where an atom has unlike bonds the one that breaks", "about": "These values are gathered from the members' own records, and the series may have further members that aren't given here. A pair of members is compared in the methods that have both. The methods disagree on it if two put it in opposite orders, each by more than any stated margin, and it's otherwise too close to tell if one is within that margin. Signs are counted likewise. A percentage is null where the mean size is within the margin. Agreement between methods doesn't show that they're right.", "quantities": [{"quantity": "the largest rise on the whole way from the reactants to the products, any desorption included, in eV"}, {"quantity": "the reaction energy, in eV", "methods_and_checks": [{"for": ["0, (*Si)₂(*SiH)SiCl, bond to *Si (a back bond)", "1, (*Si)₂SiCl₂, bond to *Si (a back bond)", "2, (*Si)SiCl₃, bond to *Si (a back bond)"], "about": "Plane-wave PAW DFT on slabs in the DFT code, with no zero-point terms. A learned potential proposed the structures, r²SCAN+rVV10 converged them, and any other method is a single point on those. For five abstractions of H from silanes and germane by H or Br atoms in the gas, whose measured activation energies are 0.03 to 0.22 eV, r²SCAN+rVV10 and HSE06-D3(BJ) gave no barrier, and CCSD(T) on r²SCAN+rVV10's paths was 67% too low, so all missed our mark. The highest step of one atom's removal didn't predict the measured activation energies of eight whole etches of Si and SiO₂, and missed our mark. Three of those, all by halogens or their atoms, had a stage for which no path to a stable product was found, and the other five were off by 0.8 eV on average (about 80%). RPBE has no dispersion term, so can put a state that dispersion binds, as it does a large adsorbed molecule, far too high. The methods' agreement is therefore also counted without it. A value “on a cluster” is a hybrid's on the slab, corrected to the named method on a cluster that is cut from it, and so isn't independent of that hybrid's."}, {"for": ["0, (*Si)₂(*SiH)SiCl, bond to *SiH (a dimer bond)"], "about": "Plane-wave PAW DFT on slabs in the DFT code, with no zero-point terms. A learned potential proposed the structures, r²SCAN+rVV10 converged them, and any other method is a single point on those. For five abstractions of H from silanes and germane by H or Br atoms in the gas, whose measured activation energies are 0.03 to 0.22 eV, r²SCAN+rVV10 and HSE06-D3(BJ) gave no barrier, and CCSD(T) on r²SCAN+rVV10's paths was 67% too low, so all missed our mark. The highest step of one atom's removal didn't predict the measured activation energies of eight whole etches of Si and SiO₂, and missed our mark. Three of those, all by halogens or their atoms, had a stage for which no path to a stable product was found, and the other five were off by 0.8 eV on average (about 80%). RPBE has no dispersion term, so can put a state that dispersion binds, as it does a large adsorbed molecule, far too high. The methods' agreement is therefore also counted without it."}], "agreement": {"margin": 0.03, "all methods but CCSD(T) on a cluster and RPBE and ωB97M-V on a cluster": {"on_each_pair's_order": {"agree": 5, "disagree": 0, "too_close_to_tell": 1}}, "all methods": {"on_each_pair's_order": {"agree": 5, "disagree": 0, "too_close_to_tell": 1}}, "HSE06-D3(BJ) against r²SCAN+rVV10": {"on_each_pair's_order": {"agree": 5, "disagree": 0, "too_close_to_tell": 1}, "mean_difference": 0.122, "mean_absolute_difference_as_percent_of_the_mean_size": 6.3}, "rev-vdW-DF2 against r²SCAN+rVV10": {"on_each_pair's_order": {"agree": 6, "disagree": 0}, "mean_difference": 0.0525, "mean_absolute_difference_as_percent_of_the_mean_size": 3.0}, "RPBE against r²SCAN+rVV10": {"on_each_pair's_order": {"agree": 6, "disagree": 0}, "mean_difference": 0.18, "mean_absolute_difference_as_percent_of_the_mean_size": 30.3}, "CCSD(T) on a cluster against r²SCAN+rVV10": {"on_each_pair's_order": {"agree": 1, "disagree": 0}, "mean_difference": 0.23, "mean_absolute_difference_as_percent_of_the_mean_size": 12.8}, "ωB97M-V on a cluster against r²SCAN+rVV10": {"on_each_pair's_order": {"agree": 1, "disagree": 0}, "mean_difference": 0.07, "mean_absolute_difference_as_percent_of_the_mean_size": 3.9}}}, {"quantity": "the adsorption energy, in eV", "methods_and_checks": ["Plane-wave PAW DFT on slabs in the DFT code, with no zero-point terms. A learned potential proposed the structures, r²SCAN+rVV10 converged them, and any other method is a single point on those. For five abstractions of H from silanes and germane by H or Br atoms in the gas, whose measured activation energies are 0.03 to 0.22 eV, r²SCAN+rVV10 and HSE06-D3(BJ) gave no barrier, and CCSD(T) on r²SCAN+rVV10's paths was 67% too low, so all missed our mark. The highest step of one atom's removal didn't predict the measured activation energies of eight whole etches of Si and SiO₂, and missed our mark. Three of those, all by halogens or their atoms, had a stage for which no path to a stable product was found, and the other five were off by 0.8 eV on average (about 80%). RPBE has no dispersion term, so can put a state that dispersion binds, as it does a large adsorbed molecule, far too high. The methods' agreement is therefore also counted without it. A value “on a cluster” is a hybrid's on the slab, corrected to the named method on a cluster that is cut from it, and so isn't independent of that hybrid's."], "agreement": {"margin": 0.03, "all methods but RPBE and CCSD(T) on a cluster and ωB97M-V on a cluster": {"on_each_pair's_order": {"agree": 1, "disagree": 0}}, "all methods": {"on_each_pair's_order": {"agree": 1, "disagree": 0}}, "HSE06-D3(BJ) against r²SCAN+rVV10": {"on_each_pair's_order": {"agree": 1, "disagree": 0}, "mean_difference": 0.185, "mean_absolute_difference_as_percent_of_the_mean_size": 22.2}, "rev-vdW-DF2 against r²SCAN+rVV10": {"on_each_pair's_order": {"agree": 1, "disagree": 0}, "mean_difference": -0.17, "mean_absolute_difference_as_percent_of_the_mean_size": 20.4}, "RPBE against r²SCAN+rVV10": {"on_each_pair's_order": {"agree": 1, "disagree": 0}, "mean_difference": 0.285, "mean_absolute_difference_as_percent_of_the_mean_size": 34.1}}}]}